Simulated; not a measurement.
{"formula": "ZrRhAuZn", "space_group": "I-4m2", "property": "orbital make-up of the electronic states", "method": {"name": "r²SCAN, with Löwdin's projections of the states", "program": "our DFT code", "known_error": "In our tests on 61 crystals, our DFT code and VASP agreed within 0.05 eV on a centre and 1 point on a share nine times in ten, but another choice of orbitals often changes a share by 10 to 60% of itself, and typically moves a centre by 0.1 eV, or by 0.3 for an early metal's d and 0.7 for a metal's p."}, "notes": ["Our DFT code projects the states on free atoms' orbitals, made orthogonal by Löwdin's method, and our own script averages over energy, so counts and shares are approximate.", "A shell's centre is the mean energy of the middle 80% of its filled states, over all its element's atoms, and its marks are the means around their 10% and 90% points. Its count includes its share of the bonds, so a formally empty shell has one too.", "In our tests against measurement (in arXiv:1505.05245 and arXiv:2007.11150), r²SCAN put the d states of Zn and Cd 1.6 to 3.2 eV too high.", "Energies are from the Fermi level, and states are counted down to −12 eV, or −17 for Zr 4d and Zn 3d. A shell may have gaps between its marks, so its centre is a mean and needn't be a level. Weight in a distant band can pull a mark far out, and the centre too.", "Densities of states are of both spins, and are converged to about 5%, except beside narrow peaks and in dips. Those at the Fermi level are averaged over about 0.1 eV, so beside a steep edge they take in its tail.", "The rest of the states lies in shells that aren't named, such as most elements' outer s, or in no orbital, as between the atoms. Most metals' empty p shells aren't projected on, so their neighbours' counts and shares take in part of that weight.", "These states are calculated without spin–orbit coupling, which would split Au 5d."], "caution": "Some of these results are doubtful; see the notes after them.", "structure": {"cell": {"a": 4.075, "c": 7.856}, "sites": [["Zr", "2a", 0, 0, 0], ["Rh", "2c", 0, 0.5, 0.25], ["Au", "2d", 0, 0.5, 0.75], ["Zn", "2b", 0, 0, 0.5]], "relaxed_in": "r²SCAN", "starting_structure": "a calculated one from the Alexandria database"}, "values": {"filled_shells": {"Zr 4d": {"electrons_per_atom": 3.2, "centre_eV": -3.25, "lower_mark_eV": -6.9, "upper_mark_eV": -0.8}, "Rh 4d": {"electrons_per_atom": 8.5, "centre_eV": -2.97, "lower_mark_eV": -5.2, "upper_mark_eV": -1.9}, "Au 5d": {"electrons_per_atom": 9.5, "centre_eV": -6.06, "lower_mark_eV": -7.2, "upper_mark_eV": -4.3}, "Zn 3d": {"electrons_per_atom": 9.9, "centre_eV": -7.99, "lower_mark_eV": -8.2, "upper_mark_eV": -7.3}}, "states_at_the_fermi_level_per_eV_per_atom": 0.19, "mean_states_per_eV_per_atom_in_ranges_from_the_fermi_level": {"−1.5 to 0 eV": 0.32, "−0.3 to 0 eV": null, "0 to 0.3 eV": 1.34, "0 to 1.5 eV": 0.69}, "shares_at_the_fermi_level_percent": {"Zr 4d": 43, "Rh 4d": 25, "Au 5d": 7, "the rest": 25}, "states_at_the_fermi_level_per_eV_per_atom_of_its_element": {"Zr 4d": 0.33, "Rh 4d": 0.19, "Au 5d": 0.052, "Zn 3d": 0.003}}, "ground_state": {"method": "r²SCAN", "program": "our DFT code", "energy_above_hull_meV_per_atom": 78, "magnetic_order": "none"}, "notes_on_the_results": {"notes": ["No value is given for the mean density of states from −0.3 to 0 eV, since the k-mesh may be too coarse for it.", "Averaged over about 0.1 eV, the curve that gives the ranges' means has 0.431 at its own Fermi level, so the figures at the Fermi level depend much on how the states are smeared and sampled.", "Within 1.5 eV of the Fermi level the density of states, per eV and atom and averaged over about 0.1 eV, is highest (1.56) at +0.20 eV. It stays above half of that from +0.03 to +0.38 eV."]}, "run_times": {"this_property": ["Our DFT code, r²SCAN single point with density of states (4 atoms, 10×10×10 k-mesh, 18×18×18 k-mesh for the density of states): 66 s on 4 vCPUs (Intel Xeon)."]}}